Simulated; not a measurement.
{"formula": "ScTa(PO4)2(SO4)", "space_group": "Cc", "property": "band gap", "method": {"name": "HSE06, without phonons or spin–orbit coupling, but for the values that name the coupling", "program": "dft", "known_error": "In our tests on 35 oxides of early transition metals to which it gave over 4 eV, HSE06's gap was always wider than the measured one, mostly an edge of absorption, by 1.0 eV on average."}, "notes": ["The change that spin–orbit coupling makes to the gap is from HSE06 made self-consistent with it.", "Coordinates of k are in the reciprocal axes of the conventional cell."], "values": {"band_gap_eV": 4.93, "gap_type": "direct", "valence_top_at": "zone-boundary point k = (1, 0, 0)", "conduction_bottom_at": "zone-boundary point k = (1, 0, 0)", "least_direct_gap_eV": 4.93, "band_gap_with_spin_orbit_eV": 4.88, "least_direct_gap_with_spin_orbit_eV": 4.88}, "structure": {"cell": {"a": 15.18, "b": 8.751, "c": 9.067, "beta": 124.71}, "sites": [["Sc", "4a", -0.0054, 0.2489, -0.0081], ["Ta", "4a", 0.2143, 0.2593, 0.6401], ["P", "4a", 0.1087, 0.4689, 0.8177], ["P", "4a", 0.4621, 0.3881, 0.8112], ["S", "4a", 0.2474, 0.0949, 0.3266], ["O", "4a", 0.0345, 0.4352, 0.1575], ["O", "4a", 0.0551, 0.3591, 0.8687], ["O", "4a", 0.067, 0.1875, 0.4737], ["O", "4a", 0.1511, 0.1647, 0.1777], ["O", "4a", 0.1889, 0.4257, 0.4818], ["O", "4a", 0.1835, 0.3763, 0.7812], ["O", "4a", 0.256, 0.1181, 0.4972], ["O", "4a", 0.2424, 0.0745, 0.7995], ["O", "4a", 0.3404, 0.1532, 0.3374], ["O", "4a", 0.3662, 0.3038, 0.7968], ["O", "4a", 0.4594, 0.4455, 0.3478], ["O", "4a", 0.453, 0.3607, 0.6402]], "relaxed_in": "r²SCAN", "starting_structure": "a calculated one from the Materials Project"}, "ground_state": {"method": "r²SCAN", "program": "dft", "energy_above_hull_meV_per_atom": 17, "band_gap_eV": 3.78, "band_gap_with_spin_orbit_eV": 3.72, "magnetic_order": "none"}, "run_times": {"this_property": ["HSE06 single point with band energies (34 atoms, 16 k-points, bands at 4 k-points): 76 s on 16 vCPUs (AMD EPYC).", "HSE06 single point (34 atoms, 2×2×2 k-mesh): 19 s on 16 vCPUs (AMD EPYC).", "HSE06+SOC single point (34 atoms, 2×2×2 k-mesh): 1.7 min on 16 vCPUs (AMD EPYC).", "Together these used 53 vCPU-minutes."]}}